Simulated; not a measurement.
{"formula": "AgZnGaS3", "space_group": "Cm", "property": "relaxed structure and formation energy", "method": {"name": "r²SCAN", "program": "dft", "known_error": "On compounds other than oxides and halides in our tests, it missed measured formation enthalpies by 0.06 eV per atom and volumes by 1.6% on average. Its competing phases and elements may have used one too. Put on one zero, their energies agreed within 0.13 meV per atom in nine of ten, but about one magnetic run in fifty ended in another state."}, "notes": ["A learned potential took the relaxation's first steps, and DFT finished it. No distortion of lower symmetry was looked for, except any that an order of spins or orbitals brings, so the crystal may be unstable against one.", "The hull is built from a list of measured and predicted phases of these elements, in the same method. Most of those were relaxed by a learned potential and then loosely by DFT, which in a few left the potential's cell as it was.", "In our tests the cohesive energies of 22 transition metals missed by 0.4 eV per atom on average, and a compound carries its elements' errors in proportion.", "A label such as S1 counts that element's sites, in the structure's order.", "The formation energy is relative to fcc Ag, hcp Zn, α-Ga and orthorhombic S₈.", "Our list of phases has no other structure of this formula, so none was compared.", "r²SCAN puts Cu's and Ag's filled d levels too high, so such a compound's gap is typically 0.6 to 1.1 eV too narrow, and can close."], "values": {"formation_energy_eV_per_atom": -0.728, "energy_above_hull_meV_per_atom": 22, "cohesive_energy_eV_per_atom": 3.4, "band_gap_eV": 1.27, "gap_is_direct": false, "least_direct_gap_eV": 1.32, "density_g_per_cm3": 4.5, "volume_Å3_per_atom": 20.87, "magnetic_order": "none", "dimensions_of_bonding": 3, "is_polar": true, "nearest_neighbours_Å": {"Ga–S": 2.23, "Zn–S": 2.29, "Ag–S": 2.54}, "neighbours": {"Ag": "4 S (2 at 2.54 and 2 at 2.55 Å) [AgS₄ tetrahedron, angles 96 to 113°]", "Zn": "4 S (1 at 2.29, 2 at 2.33 and 1 at 2.39 Å) [ZnS₄ tetrahedron]", "Ga": "4 S (1 at 2.23, 1 at 2.28 and 2 at 2.34 Å) [GaS₄ tetrahedron]", "S1": "2 Ga at 2.34 Å, 1 Zn at 2.39 Å and 1 Ag at 2.54 Å", "S2": "1 Ga at 2.23 Å, 1 Zn at 2.29 Å and 2 Ag at 2.55 Å", "S3": "1 Ga at 2.28 Å, 2 Zn at 2.33 Å and 1 Ag at 2.54 Å"}, "shortest_distances_of_other_pairs_Å": {"Ag–Ag": 3.8, "Zn–Zn": 3.8, "Ga–Ga": 3.8, "Ag–Zn": 3.86, "Zn–Ga": 3.86, "Ag–Ga": 3.9}, "lowest_mixture_of_other_formulas": [{"formula": "AgGaS2", "space_group": "I-42d", "share_of_atoms": 0.667, "formation_energy_eV_per_atom": -0.634, "structure_is_from": "the Materials Project"}, {"formula": "ZnS", "space_group": "F-43m", "share_of_atoms": 0.333, "formation_energy_eV_per_atom": -0.982, "structure_is_from": "the Materials Project"}], "energy_above_that_mixture_meV_per_atom": 22}, "structure": {"cell": {"a": 12.933, "b": 3.798, "c": 5.666, "beta": 115.86}, "sites": [["Ag", "2a", 0, 0, 0], ["Zn", "2a", 0.3326, 0, 0.3155], ["Ga", "2a", 0.6638, 0, 0.6643], ["S", "2a", 0.1777, 0, 0.4378], ["S", "2a", 0.4986, 0, 0.6981], ["S", "2a", 0.8182, 0, 0.0662]], "relaxed_in": "r²SCAN", "before_relaxation": {"source": "a calculated one, made by putting other elements into a structure from the Materials Project or the Crystallography Open Database and relaxing it with the learned potential PET-OMat", "space_group": "Cm", "cell": {"a": 13.074, "b": 3.848, "c": 5.697, "beta": 115.75}, "sites": [["Ag", "2a", 0, 0, 0], ["Zn", "2a", 0.3329, 0, 0.3197], ["Ga", "2a", 0.664, 0, 0.6685], ["S", "2a", 0.1766, 0, 0.4383], ["S", "2a", 0.4991, 0, 0.7045], ["S", "2a", 0.8197, 0, 0.0696]]}}, "notes_on_the_results": {"notes": ["Through its 4 S, Ag shares corners with 2 Ag (Ag–S–Ag 96°), 5 Zn and 5 Ga. Through its 4 S, Zn shares corners with 5 Ag, 2 Zn (Zn–S–Zn 109°) and 5 Ga. Through its 4 S, Ga shares corners with 5 Ag, 5 Zn and 2 Ga (Ga–S–Ga 108°).", "No moments survive from a start with parallel spins.", "The band gap is indirect, from the zone-boundary point k = (1, 0, 0) to Γ. The least direct gap lies at Γ. Here k is in the reciprocal axes of the conventional cell."]}, "run_times": {"relaxation_and_ground_state": ["r²SCAN single point, 2 runs (6 atoms): 8 s (64 k-points, spin-polarised) and 13 s (320 k-points) on 4 vCPUs (AMD EPYC).", "r²SCAN relaxation (6 atoms, 64 k-points, 4 steps): 10 s on 4 vCPUs (AMD EPYC).", "r²SCAN single point with band energies, 2 runs (6 atoms, 64 k-points): 6 s (bands at 10 k-points) and 14 s (bands at 141 k-points) on 4 vCPUs (AMD EPYC).", "Together these used 3.4 vCPU-minutes."]}}